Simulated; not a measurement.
{"material": "amorphous SiO₂/largely crystalline HfO₂ with an oxide layer of 75% W and 25% Y", "family": "dipole layers between amorphous silica and largely crystalline hafnia", "design": {"dopant": "Y", "codopant": "W", "share": 75}, "added_cations_1e14_per_cm2": {"W": 5.44, "Y": 1.81}, "method": "Learned potentials made this structure. NEP89 quenched the two films, and PET-MAD relaxed them, and then, with every mass set to 25 u, melted the middle of the stack at 5000 K, held it at 3200 K for 4.5 ps, cooled it to 1400 K in 9 ps and then to 100 K, and relaxed it. r²SCAN at 500 eV (PAW, Γ point, dipole correction) then relaxed it for up to 12 steps, towards 0.12 eV/Å. Atoms tagged 0 stayed where the potentials put them, and those tagged 2 moved as one body. The undoped stacks' and crystalline oxides' values were calculated beforehand in the DFT code, with the same PAW files. A threshold shift is the vacuum step of a blank, which is the same stack with a layer of HfO₂, less this stack's.", "check_against_measurements": "This method missed its check: for six elements, differences between mean shifts were 0.32 V off, where 0.25 was allowed and predicting no change gives 0.44. That supports a large change's direction, and not its size. The other quantities are unchecked. No measured shift was compared for W. Measured with Y alone, in other stacks: −0.14 V for 0.1 nm of its oxide, and −0.22 V for 0.7 nm (Zheng et al., IEEE Transactions on Electron Devices, 2022).", "limits": "There is no silicon channel, gate metal or fixed charge, and the layer was put at the interface by hand. The potentials have no explicit long-range electrostatics. PET-MAD's energies favour large dipoles more than r²SCAN's do, so it probably exaggerates differences between layers. The slab's free faces can set its gap. The melt's height is fixed by an assumed volume for each oxide, which the added thickness mostly repeats.", "note": "This is one small glass. Its step scatters from glass to glass by 0.6 to 1.2 V, depending on the layer, so only the mean of many is a prediction. A state's shares are as the DFT code divides it among the atoms, and another division would give other shares.", "zero_of_the_shifts": "The blank only adds HfO₂ to HfO₂, which should shift nothing, yet its vacuum step lies 0.26 ± 0.05 V from that of the stack with no layer, for an unknown cause. So the zero of these shifts is unsure by about that much, and those from the blank were mostly more negative than the measured ones. This layer's mean shift is negative from the blank and positive from the stack with no layer, so the calculation doesn't show which way it moves a threshold.", "threshold_shift_of_all_cells_V": {"mean": -0.235, "standard_error": 0.076, "cells": 127, "mean_from_the_stack_with_no_layer": 0.027}, "r2SCAN": {"vacuum_step_hafnia_less_silica_eV": -1.495, "slab_gap_eV": 3.093, "highest_filled_state_shares": {"Si": 0.0, "O": 0.94, "Hf": 0.04, "Y": 0.0, "W": 0.01}, "lowest_empty_state_shares": {"Si": 0.0, "O": 0.39, "Hf": 0.06, "Y": 0.02, "W": 0.54}, "threshold_shift_V": -0.121, "largest_force_left_eV_per_angstrom": 0.112, "dopants": {"W": {"effective_coordination_number": 4.37, "oxygen_bond_angstrom": 1.824, "share_of_its_oxygens_on_Si": 0.04, "share_of_its_oxygens_on_Hf": 0.61}, "Y": {"effective_coordination_number": 5.9, "oxygen_bond_angstrom": 2.238, "share_of_its_oxygens_on_Si": 0.0, "share_of_its_oxygens_on_Hf": 0.42}}, "Si_O_Si_bridges": 47, "oxygens_on_one_Si": 2, "O_O_bonds": 0}, "structure_from_the_learned_potentials": {"cell_angstrom": [10.5, 10.5, 30.0], "elements": "Si O Si O O O O O O Si O O O O Si Si O Si O Si O O O O Si O Si Si O O Si O O Si Si Si O O O Si O Si O O O Si Si Si Si O O O O O O O O O O O Si Si O O Si O O Si O O O O Hf O O O O O O O O O O O Hf Hf Hf O Hf O O O O O Hf Hf O O Hf O Hf O O O Hf O O O O Hf Hf O O Hf O O O O Hf Hf O O Hf Hf O O Hf O O Hf O O O Hf Hf O O O Hf O Hf O Hf O O O O O O Y O W O W W W O O O O Y O W O O O O O O O O O W", "tags": "11101010110010101110000110000110000010011010110111100110111000100001110011112122211211121222111221212222121122212221211121121112211112211221222211111111111111111111111111111", "positions_angstrom": [[5.195, 9.533, 11.195], [0.024, 0.75, 9.985], [2.488, 8.663, 11.235], [9.895, 1.526, 5.953], [5.885, 2.796, 12.042], [2.95, 8.216, 5.231], [3.931, 8.856, 11.971], [3.954, 6.67, 8.655], [8.006, 1.456, 11.759], [0.229, 0.241, 11.52], [7.539, 0.433, 5.184], [5.524, 9.154, 5.156], [1.65, 7.286, 11.435], [8.316, 4.594, 7.596], [7.932, 10.388, 11.372], [4.426, 3.384, 8.478], [3.29, 2.146, 12.282], [7.246, 4.342, 8.778], [1.736, 2.595, 10.272], [0.412, 2.685, 6.496], [1.203, 8.597, 7.142], [1.874, 0.763, 8.12], [1.94, 2.366, 6.079], [7.485, 5.591, 9.788], [8.294, 5.63, 11.196], [10.326, 4.081, 5.931], [7.068, 9.426, 5.626], [8.041, 10.284, 8.225], [0.317, 2.795, 8.124], [5.379, 8.661, 9.83], [1.765, 2.596, 11.903], [9.375, 7.399, 7.176], [2.1, 6.208, 6.725], [9.219, 7.242, 5.559], [4.06, 9.236, 5.885], [2.875, 1.327, 6.93], [0.596, 1.553, 12.416], [3.12, 4.274, 8.15], [8.546, 5.795, 5.234], [7.368, 2.885, 11.377], [6.632, 9.587, 11.986], [1.636, 7.568, 5.952], [7.486, 6.732, 12.064], [5.764, 4.244, 8.125], [7.392, 3.031, 9.751], [4.594, 2.115, 11.336], [8.265, 1.59, 6.061], [4.133, 8.261, 8.875], [0.589, 6.767, 10.304], [4.409, 3.015, 10.025], [7.725, 10.194, 9.779], [0.289, 7.352, 5.026], [3.415, 0.221, 5.886], [9.858, 5.984, 10.992], [2.806, 8.807, 9.64], [9.588, 9.929, 7.89], [8.184, 4.17, 11.935], [4.872, 0.588, 10.869], [9.392, 9.892, 11.873], [7.849, 1.303, 7.64], [10.303, 8.498, 7.939], [2.657, 5.803, 8.199], [1.42, 5.877, 9.247], [7.112, 9.356, 7.258], [8.732, 4.411, 6.052], [4.313, 8.902, 7.436], [8.168, 8.371, 5.024], [0.991, 1.721, 9.124], [1.533, 9.844, 11.714], [10.47, 8.037, 9.484], [4.19, 2.051, 7.576], [7.878, 3.098, 5.56], [4.649, 9.796, 19.429], [9.114, 5.416, 19.371], [0.823, 5.758, 21.375], [2.641, 5.99, 19.223], [0.793, 4.201, 24.975], [7.46, 2.717, 17.487], [4.295, 4.202, 24.975], [0.794, 9.451, 24.975], [9.546, 1.792, 22.966], [4.514, 0.508, 21.222], [9.681, 0.107, 19.313], [7.795, 9.45, 24.974], [2.264, 6.179, 17.134], [7.463, 4.416, 18.811], [4.016, 4.43, 19.583], [4.296, 9.45, 24.975], [2.368, 7.097, 20.827], [6.046, 9.767, 23.155], [6.043, 1.794, 22.966], [9.546, 9.767, 23.154], [1.66, 8.171, 17.54], [3.998, 6.813, 16.334], [0.956, 4.298, 14.52], [2.544, 8.3, 24.546], [4.292, 7.01, 24.913], [4.047, 8.166, 20.523], [9.546, 3.05, 24.548], [2.497, 2.815, 19.34], [4.295, 5.635, 23.445], [7.797, 4.201, 24.976], [7.797, 7.008, 24.916], [4.296, 1.76, 24.922], [5.861, 6.952, 20.855], [2.545, 4.519, 23.157], [2.186, 5.509, 15.239], [8.761, 8.488, 20.643], [9.546, 4.514, 23.153], [6.045, 3.05, 24.549], [9.546, 8.299, 24.546], [6.44, 0.648, 19.164], [0.795, 7.008, 24.919], [4.296, 0.388, 23.45], [2.539, 7.046, 22.961], [4.199, 5.758, 21.319], [0.796, 1.76, 24.921], [5.545, 3.116, 18.966], [9.607, 6.644, 20.769], [1.048, 9.606, 18.691], [2.547, 1.798, 22.967], [2.613, 10.274, 19.657], [2.984, 2.39, 17.344], [2.545, 3.052, 24.55], [0.882, 0.974, 21.329], [7.805, 0.608, 21.233], [2.735, 1.546, 20.85], [6.046, 4.518, 23.157], [6.046, 7.043, 22.963], [6.055, 2.056, 20.796], [7.674, 6.1, 21.379], [4.278, 3.054, 21.131], [7.698, 3.188, 20.493], [7.796, 0.385, 23.448], [0.795, 5.637, 23.445], [5.854, 5.63, 19.305], [4.918, 8.85, 17.713], [7.795, 1.758, 24.917], [0.797, 0.387, 23.449], [9.958, 2.759, 18.431], [7.797, 5.634, 23.446], [9.548, 7.043, 22.963], [6.045, 8.3, 24.545], [2.546, 9.771, 23.158], [4.268, 0.957, 18.105], [9.764, 3.458, 15.667], [3.915, 9.591, 15.24], [1.571, 2.757, 15.886], [1.459, 3.968, 12.646], [8.28, 9.534, 15.896], [9.379, 7.653, 16.304], [5.972, 1.699, 17.336], [0.272, 5.51, 17.029], [9.297, 5.921, 16.063], [7.041, 7.334, 13.775], [10.401, 2.176, 16.814], [7.597, 5.948, 14.693], [5.27, 7.538, 13.907], [6.662, 8.112, 15.789], [6.562, 0.41, 16.288], [9.58, 1.971, 20.636], [0.752, 8.114, 20.156], [4.834, 8.332, 15.962], [7.916, 5.267, 17.037], [4.803, 2.535, 16.268], [8.208, 8.687, 13.898], [1.315, 0.979, 17.549], [6.354, 8.825, 20.215], [3.325, 4.351, 17.57], [10.036, 5.696, 14.383], [7.943, 9.169, 18.059], [9.511, 0.78, 16.222], [8.0, 9.772, 19.704]]}, "structure_after_r2SCAN": {"cell_angstrom": [10.5, 10.5, 30.0], "elements": "Si O Si O O O O O O Si O O O O Si Si O Si O Si O O O O Si O Si Si O O Si O O Si Si Si O O O Si O Si O O O Si Si Si Si O O O O O O O O O O O Si Si O O Si O O Si O O O O Hf O O O O O O O O O O O Hf Hf Hf O Hf O O O O O Hf Hf O O Hf O Hf O O O Hf O O O O Hf Hf O O Hf O O O O Hf Hf O O Hf Hf O O Hf O O Hf O O O Hf Hf O O O Hf O Hf O Hf O O O O O O Y O W O W W W O O O O Y O W O O O O O O O O O W", "tags": "11101010110010101110000110000110000010011010110111100110111000100001110011112122211211121222111221212222121122212221211121121112211112211221222211111111111111111111111111111", "positions_angstrom": [[5.27, 9.472, 11.199], [0.062, 0.744, 9.983], [2.542, 8.659, 11.243], [9.895, 1.526, 5.953], [5.906, 2.75, 12.021], [2.95, 8.216, 5.231], [3.994, 8.812, 11.986], [3.954, 6.67, 8.655], [8.049, 1.44, 11.742], [0.273, 0.228, 11.51], [7.539, 0.433, 5.184], [5.524, 9.154, 5.156], [1.68, 7.293, 11.425], [8.316, 4.594, 7.596], [7.974, 10.369, 11.361], [4.426, 3.384, 8.478], [3.333, 1.97, 12.23], [7.25, 4.365, 8.794], [1.707, 2.636, 10.325], [0.412, 2.685, 6.496], [1.203, 8.597, 7.142], [1.874, 0.763, 8.12], [1.94, 2.366, 6.079], [7.486, 5.6, 9.846], [8.329, 5.624, 11.245], [10.326, 4.081, 5.931], [7.068, 9.426, 5.626], [8.041, 10.284, 8.225], [0.317, 2.795, 8.124], [5.43, 8.593, 9.834], [1.823, 2.541, 11.962], [9.375, 7.399, 7.176], [2.1, 6.208, 6.725], [9.219, 7.242, 5.559], [4.06, 9.236, 5.885], [2.875, 1.327, 6.93], [0.616, 1.525, 12.436], [3.12, 4.274, 8.15], [8.546, 5.795, 5.234], [7.393, 2.867, 11.372], [6.706, 9.531, 12.0], [1.636, 7.568, 5.952], [7.655, 6.739, 12.224], [5.764, 4.244, 8.125], [7.412, 3.043, 9.749], [4.641, 2.035, 11.298], [8.265, 1.59, 6.061], [4.167, 8.253, 8.876], [0.607, 6.77, 10.305], [4.412, 2.966, 10.014], [7.728, 10.181, 9.776], [0.289, 7.352, 5.026], [3.415, 0.221, 5.886], [9.893, 5.959, 10.995], [2.862, 8.829, 9.654], [9.588, 9.929, 7.89], [8.192, 4.154, 11.952], [4.978, 0.523, 10.82], [9.44, 9.866, 11.828], [7.849, 1.303, 7.64], [10.303, 8.498, 7.939], [2.657, 5.803, 8.199], [1.429, 5.876, 9.249], [7.112, 9.356, 7.258], [8.732, 4.411, 6.052], [4.313, 8.902, 7.436], [8.168, 8.371, 5.024], [1.013, 1.746, 9.141], [1.59, 9.846, 11.716], [10.48, 8.036, 9.485], [4.19, 2.051, 7.576], [7.878, 3.098, 5.56], [5.291, 9.848, 19.753], [9.768, 5.501, 19.688], [1.501, 5.812, 21.719], [3.29, 6.076, 19.543], [1.472, 4.267, 25.319], [8.126, 2.797, 17.848], [4.973, 4.268, 25.319], [1.473, 9.516, 25.32], [10.225, 1.858, 23.31], [5.194, 0.581, 21.55], [10.325, 0.171, 19.669], [8.473, 9.515, 25.319], [2.784, 6.189, 17.446], [8.127, 4.506, 19.143], [4.672, 4.511, 19.921], [4.974, 9.516, 25.319], [3.041, 7.156, 21.17], [6.724, 9.833, 23.5], [6.722, 1.86, 23.31], [10.224, 9.833, 23.499], [2.163, 8.19, 17.928], [4.303, 7.039, 16.485], [1.452, 4.148, 14.82], [3.222, 8.366, 24.89], [4.97, 7.076, 25.257], [4.724, 8.228, 20.879], [10.224, 3.116, 24.892], [3.171, 2.906, 19.686], [4.974, 5.701, 23.789], [8.475, 4.266, 25.32], [8.476, 7.074, 25.26], [4.975, 1.826, 25.266], [6.533, 7.02, 21.194], [3.223, 4.585, 23.501], [2.646, 5.368, 15.592], [9.416, 8.506, 20.849], [10.224, 4.58, 23.497], [6.724, 3.116, 24.893], [10.224, 8.365, 24.891], [7.102, 0.715, 19.484], [1.473, 7.074, 25.264], [4.975, 0.454, 23.794], [3.218, 7.112, 23.306], [4.871, 5.823, 21.657], [1.474, 1.825, 25.265], [6.21, 3.205, 19.318], [10.277, 6.698, 21.112], [1.671, 9.652, 19.074], [3.225, 1.863, 23.311], [3.275, 10.308, 20.012], [3.636, 2.479, 17.673], [3.223, 3.118, 24.894], [1.558, 1.047, 21.665], [8.46, 0.652, 21.561], [3.406, 1.606, 21.172], [6.725, 4.583, 23.501], [6.724, 7.109, 23.308], [6.72, 2.129, 21.142], [8.35, 6.156, 21.727], [4.949, 3.13, 21.48], [8.358, 3.259, 20.828], [8.475, 0.451, 23.792], [1.473, 5.703, 23.79], [6.523, 5.72, 19.642], [5.408, 8.926, 18.002], [8.474, 1.824, 25.262], [1.475, 0.453, 23.793], [10.626, 2.796, 18.807], [8.476, 5.7, 23.79], [10.227, 7.108, 23.308], [6.723, 8.366, 24.89], [3.225, 9.837, 23.502], [4.921, 1.074, 18.486], [10.387, 3.283, 16.003], [4.483, 9.858, 15.547], [2.194, 2.7, 16.234], [1.695, 3.846, 12.868], [8.786, 9.625, 16.053], [9.908, 7.783, 16.349], [6.621, 1.802, 17.701], [0.732, 5.681, 17.339], [9.806, 6.032, 16.301], [7.395, 7.439, 13.952], [11.046, 2.098, 17.225], [8.071, 6.134, 14.903], [5.636, 7.679, 14.181], [7.109, 8.257, 16.023], [7.174, 0.534, 16.611], [10.229, 2.03, 21.0], [1.432, 8.202, 20.577], [5.29, 8.498, 16.219], [8.469, 5.369, 17.322], [5.46, 2.656, 16.636], [8.484, 8.849, 13.993], [2.014, 1.012, 17.958], [7.009, 8.877, 20.496], [3.951, 4.444, 17.894], [10.498, 5.524, 14.688], [8.584, 9.29, 18.307], [10.182, 0.632, 16.752], [8.642, 9.837, 19.97]]}, "run_times": ["melt and quench of 2 cells with the learned potential PET-MAD, 64 runs (173 atoms): 2,105 to 6,368 s each on 4 vCPUs (AMD EPYC, Intel Xeon).", "r²SCAN relaxation, 128 runs (173 atoms): 142 to 796 s each on 16 vCPUs (AMD EPYC, Intel Xeon).", "HSE06 single point, 4 runs (173 atoms): 520 to 941 s each on 16 vCPUs (AMD EPYC, Intel Xeon)."]}